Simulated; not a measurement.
{"formula": "MgCr3(SO4)3(SeO4)3", "space_group": "P1", "property": "refractive index and optical absorption", "method": {"name": "r²SCAN+U by independent particles, moved to HSE06's gap, without excitons, local fields, phonons or spin–orbit coupling", "program": "dft", "known_error": "We have no test on magnets, and in our tests on 54 other crystals with direct gaps over 1.2 eV, it missed the refractive index measured below the gap by 3% on average."}, "notes": ["HSE06 can hold up moments and open a false gap in a compound that is really a metal, as many with one d electron or a mixed valence are.", "The onsets share the error of HSE06's gap. In our tests on 44 magnetic insulators of 3d metals, HSE06 missed the measured gap, mostly an edge of absorption, by 0.7 eV on average, and was usually too wide.", "Coordinates of k are in the reciprocal axes of the conventional cell.", "The remaining notes are on the crystal's structure and ground state.", "In our tests on oxides, the gap in r²SCAN with a U missed measured ones by 0.5 eV on average, and was about as often too wide as too narrow.", "r²SCAN+U can choose the wrong magnetic order, or give one to a crystal that really has none."], "caution": "Some of these results are doubtful; see the notes after them.", "structure": {"cell": {"a": 8.305, "b": 8.326, "c": 8.826, "alpha": 90.43, "beta": 117.39, "gamma": 119.89}, "sites": [["Mg", "1a", -0.0032, 0.0017, 0.002], ["Cr", "1a", 0.5822, 0.7794, 0.3637], ["Cr", "1a", 0.5949, 0.2803, 0.8879], ["Cr", "1a", 0.9932, 0.481, 0.5064], ["Se", "1a", 0.0792, 0.6675, 0.1873], ["Se", "1a", 0.0795, 0.8808, 0.692], ["Se", "1a", 0.4979, 0.5927, 0.6883], ["S", "1a", 0.5172, 0.3979, 0.186], ["S", "1a", 0.7745, 0.095, 0.182], ["S", "1a", 0.7845, 0.1688, 0.6871], ["O", "1a", 0.0099, 0.8427, 0.8381], ["O", "1a", 0.1241, 0.6341, 0.3821], ["O", "1a", 0.1581, 0.7385, 0.6772], ["O", "1a", 0.2493, 0.4699, 0.6538], ["O", "1a", 0.2811, 0.1117, 0.7463], ["O", "1a", 0.3099, 0.7593, 0.1955], ["O", "1a", 0.3361, 0.1996, 0.1379], ["O", "1a", 0.4552, 0.5348, 0.1904], ["O", "1a", 0.4852, 0.604, 0.4971], ["O", "1a", 0.5824, 0.4245, 0.0496], ["O", "1a", 0.5934, 0.4534, 0.7478], ["O", "1a", 0.5995, 0.1081, 0.0321], ["O", "1a", 0.6227, 0.1424, 0.7352], ["O", "1a", 0.6523, 0.8011, 0.8392], ["O", "1a", 0.6543, 0.009, 0.5208], ["O", "1a", 0.6629, 0.8973, 0.1939], ["O", "1a", 0.7126, 0.456, 0.3622], ["O", "1a", 0.8849, 0.8485, 0.4939], ["O", "1a", 0.8741, 0.3585, 0.6537], ["O", "1a", 0.865, 0.2321, 0.3497], ["O", "1a", 0.9085, 0.4498, 0.0314], ["O", "1a", 0.9451, 0.1353, 0.15], ["O", "1a", 0.9604, 0.1639, 0.8312], ["O", "1a", 0.9984, 0.8114, 0.1497]], "relaxed_in": "r²SCAN+U (U = 1 eV on Cr)", "starting_structure": "a calculated one from the Materials Project"}, "values": {"refractive_index_at_long_wavelengths": 2.0, "electronic_permittivity": 4.01, "refractive_index_at_589_nm": 1.59, "refractive_index_at_589_nm_by_polarisation": {"nearly perpendicular to the ab plane": 1.17, "at 19° from a": 1.74, "at 46° from b": 1.79}, "birefringence_at_long_wavelengths": 0.214, "birefringence_at_589_nm": 0.62, "abbe_number": null, "onset_of_direct_absorption_at_1_per_μm_eV": 1.5, "onset_above_band_gap_eV": 0.04, "onset_of_direct_absorption_at_10_per_μm_eV": 1.5, "direct_absorption_at_589_nm_per_μm": 3.3, "efficiency_of_an_ideal_solar_cell_0.5_μm_thick_by_direct_absorption_percent": 30.0}, "ground_state": {"method": "r²SCAN+U", "program": "dft", "energy_above_hull_meV_per_atom": 10, "magnetic_order": "ferromagnetic"}, "notes_on_the_results": {"notes": ["Every transition is moved up by 1.23 eV, which makes the least direct gap 1.50 eV, as in HSE06. The band gap in HSE06 is 1.46 eV, and without phonons nothing is absorbed between the two.", "The transition across r²SCAN+U's least direct gap, at a point near k = (0.29, 0.16, −0.25), is weak: its Kane energy 2|p|²/m is 0.01 eV, as a mean over polarisations. No transition at that point up to 3.0 eV higher has a mean Kane energy of 1 eV. But absorption is strong just above that gap, so the transition across the least direct gap doesn't describe the edge.", "Up to 8 eV, the mean ε₂, smoothed by 0.1 eV, has peaks of 4.5 at 1.6 eV, 0.99 at 2.4 eV and 2.5 at 6.9 eV.", "Light of 589 nm lies above the direct gap, so the index there is the real part of a complex one, which we haven't tested and which can change fast with the wavelength. The mean index rises by 0.1380 from 656 to 486 nm, for an Abbe number of 4.4, which doesn't count, since the crystal absorbs at or near those wavelengths.", "Sunlight (AM1.5G) offers 30.6 mA/cm² above the band gap of 1.46 eV, of which a film 500 nm thick on a mirror, with no reflection at its front, absorbs 28.2. With only the radiative loss of a perfect absorber with that gap, a film's efficiency would be 30.0%. That is as uncertain as the absorption near the edge.", "The shift exceeds the gap that it corrects, so the strength of the absorption near the edge is uncertain. Where that absorption is strong, the index is uncertain too, even at long wavelengths. In a magnet one shift for all transitions is crude, and those within an ion's own shell, which colour many such crystals, are missing."]}, "run_times": {"this_property": ["HSE06 single point with band energies (34 atoms, 3×3×3 k-mesh, bands at 10 k-points, spin-polarised): 2.5 min on 32 vCPUs (AMD EPYC).", "r²SCAN+U single point with independent-particle optics (34 atoms, 144 k-points, 36-point k-mesh for the optics, 248 bands, k·p interpolation between the k-points, spin-polarised): 4.2 min on 16 vCPUs (AMD EPYC).", "r²SCAN+U single point with independent-particle optics (34 atoms, 144 k-points, 1 k-point for the optics, 54 empty bands, spin-polarised): 5.9 min on 16 vCPUs (AMD EPYC).", "Together these used 4.0 vCPU-hours."]}}